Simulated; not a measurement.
{"formula": "YMg11Ni", "space_group": "C2/m", "property": "Bader charges", "method": {"name": "r²SCAN, with Bader's analysis of the density", "program": "our DFT code", "known_error": "In our tests on over 100 crystals, our DFT code's and VASP's mean charges of an element differed by 0.01 e in the median, and by about 0.3 e at most, in perchlorates, where our DFT code's match a calculation with all the electrons."}, "notes": ["Sites are numbered by element in the order of the structure's list, and are given only where an element's atoms differ by 0.05 e or more.", "A Bader charge is not an oxidation state: in a salt it's usually smaller, and in an alloy it also counts how the atoms share the space.", "Our own script averages the atoms' charges, and gives any maximum of the density on a bond between two like atoms of a non-metal or metalloid to those atoms.", "Electrons between the atoms, as in an electride, count as an atom's unless the density has a maximum there."], "structure": {"cell": {"a": 5.662, "b": 14.233, "c": 7.548, "beta": 110.91}, "sites": [["Y", "2a", 0, 0, 0], ["Mg", "2c", 0, 0, 0.5], ["Mg", "4e", 0.25, 0.25, 0], ["Mg", "8j", 0.094, 0.3986, 0.2203], ["Mg", "8j", 0.1929, 0.167, 0.3607], ["Ni", "2d", 0, 0.5, 0.5]], "relaxed_in": "r²SCAN", "starting_structure": "a calculated one from the Alexandria database"}, "values": {"mean_charges_e": {"Y": 1.36, "Mg": 0.82, "Ni": -6.37}, "charges_of_unlike_sites_e": {"Mg1": 1.02, "Mg2": 0.6, "Mg3": 0.9, "Mg4": 0.8}, "mean_basin_volumes_Å3": {"Y": 22.2, "Mg": 13.9, "Ni": 70.9}, "electrons_outside_the_atoms_per_formula_unit": 3.99}, "ground_state": {"method": "r²SCAN", "program": "our DFT code", "energy_above_hull_meV_per_atom": 36, "magnetic_order": "none"}, "notes_on_the_results": {"notes": ["The density has maxima away from the nuclei, whose 3.99 electrons per formula unit belong to no atom.", "The basins leave out 13% of the cell, where the density is under 0.001 electrons per bohr³ or belongs to no atom."]}, "run_times": {"this_property": ["Our DFT code, r²SCAN single point with Bader charges (13 atoms, 375 k-points): 38 s on 16 vCPUs (AMD EPYC)."]}}